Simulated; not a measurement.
{"formula": "ZnVF5", "space_group": "P2_1/c", "property": "effective masses", "method": {"name": "r²SCAN+U without spin–orbit coupling or phonons, as the bare bands' conductivity masses, averaged over each edge's carriers at 300 K", "program": "The DFT code and BoltzTraP2 26.3.1"}, "notes": ["A carrier's mass is the harmonic mean over directions.", "The distance to the next band is the least at one k-point, among the states within 0.1 eV of the edge.", "A density-of-states mass is that of one band with both spins which would hold as many carriers.", "The moments are held in their order, which a real crystal may have lost at 300 K. Another order, even of nearly the same energy, can halve or double a heavy mass.", "Values are capped at 50 mₑ. A heavier mass is only rough, and the interpolation's noise can make it far too light.", "These masses can depend strongly on the U, and with the same U two codes differed by a quarter in one of our tests. Real carriers in such a crystal may hop as small polarons, which are left out.", "Coordinates of k are in the reciprocal axes of the conventional cell.", "The remaining notes are on the crystal's structure and ground state.", "In our tests on five chlorides and bromides, the gap in r²SCAN with a U was up to 1.5 eV too narrow. We have tested no fluoride, whose gap may be several eV too narrow.", "r²SCAN+U can choose the wrong magnetic order, or give one to a crystal that really has none."], "caution": "Some of these results are doubtful; see the notes after them.", "structure": {"cell": {"a": 5.02, "b": 9.695, "c": 7.467, "beta": 109.71}, "sites": [["Zn", "4e", 0.0292, 0.0125, 0.2351], ["V", "4e", 0.3937, 0.2425, 0.6231], ["F", "4e", 0.0824, 0.1186, 0.598], ["F", "4e", 0.1489, 0.1078, 1.0066], ["F", "4e", 0.2791, 0.6441, 0.3371], ["F", "4e", 0.3702, 0.5939, 0.7614], ["F", "4e", 0.35, 0.1749, 0.3604]], "relaxed_in": "r²SCAN+U (U = 1 eV on V)", "starting_structure": "a calculated one from the Materials Project"}, "values": {"electron_mass_mₑ": "over 50", "electron_masses_by_direction_mₑ": {"at 2° from a": 36, "along b": "over 50", "at 2° from the normal to the ab plane": "over 50"}, "electron_density_of_states_mass_mₑ": 18, "effective_density_of_conduction_states_at_300_K_per_cm3": 2e+21, "conduction_bottom_at": "zone-boundary point k = (0.5, 0, 0)", "distance_to_the_next_conduction_band_of_its_spin_eV": 0.0, "distance_to_the_conduction_bottom_of_the_other_spin_eV": 1.25, "hole_mass_mₑ": 31, "hole_masses_by_direction_mₑ": {"along c": 12, "along b": "over 50", "normal to the bc plane": "over 50"}, "hole_density_of_states_mass_mₑ": 18, "effective_density_of_valence_states_at_300_K_per_cm3": 1.9e+21, "valence_top_at": "Γ", "distance_to_the_next_valence_band_of_its_spin_eV": 0.0, "distance_to_the_valence_top_of_the_other_spin_eV": 2.75}, "ground_state": {"method": "r²SCAN+U", "program": "dft", "energy_above_hull_meV_per_atom": 43, "magnetic_order": "ferromagnetic", "kind_of_order_is_decided_in_this_method": false}, "notes_on_the_results": {"notes": ["Electrons, whose edge lies at the zone-boundary point k = (0.5, 0, 0): 36.0 mₑ at 2° from a, 83 along b and 210 at 2° from the normal to the ab plane, with a harmonic mean of 67. Their density-of-states mass, that of one band with both spins which would hold as many carriers as all their valleys do, is 18.4 mₑ. At the edge's own wavevector, the next band of its spin lies 0.03 eV higher. Among the states within 0.1 eV of the edge, that vertical distance falls to zero. The other spin's edge lies about 1.25 eV higher.", "The valence band comes within 0.02 eV of its top at the zone-boundary point k = (0.5, 0, 0) too.", "Holes, whose edge lies at Γ: 12.1 mₑ along c, 95 along b and 310 normal to the bc plane, with a harmonic mean of 31.2. Their band comes within 0.02 eV of that edge at the zone-boundary point k = (0.5, 0, 0), where the gap counts as direct. Their density-of-states mass, that of one band with both spins which would hold as many carriers as all their valleys do, is 18.1 mₑ. At the edge's own wavevector, the next band of its spin lies 0.02 eV lower. Among the states within 0.1 eV of the edge, that vertical distance falls to zero. The other spin's edge lies about 2.75 eV lower.", "The gap of these bands, 1.82 eV, is well under HSE06's, 3.61, but HSE06 can overstate the gaps of such compounds, so either may be the nearer.", "The remaining notes are on the crystal's structure and ground state.", "Another structure of this formula, one from the Materials Project in space group C2/c, lies 7 meV per atom below the crystal.", "The magnetic order is undecided, since the lowest states are too close to rank with confidence.", "The gap depends on the order: in r²SCAN+U and on the same k-points, another state, with opposed spins and no net moment, has a gap that is 0.07 eV wider."], "on_the_method": {"known_error": "We have no test on magnets or on bands as narrow as its electrons' and holes', whose masses depend strongly on the functional and the U, and whose real carriers often hop as small polarons."}}, "run_times": {"this_property": ["r²SCAN+U single point with band energies, 4 runs (28 atoms, 120 k-points, spin-polarised): from 35 s (bands at 52 k-points) to 2.8 min (bands at 320 k-points) on 16 vCPUs, summing to 6.5 min.", "BoltzTraP2, band interpolation and Boltzmann transport (28 atoms, 12 bands, 219 irreducible k-points): 5 s on 4 vCPUs (AMD EPYC).", "Together these used 1.7 vCPU-hours."]}}